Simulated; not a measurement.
{"formula": "La2ScPt3Si4", "space_group": "P-4m2", "property": "plasma frequency and Fermi velocity", "method": {"name": "r²SCAN", "program": "The DFT code and BoltzTraP2 26.3.1", "known_error": "In our tests on 28 metals, its plasma frequencies missed the measured ones by 13% in the median and were mostly too high, most of all in the magnets Fe and FeSn, at 1.7 and 2.6 times the measured."}, "notes": ["BoltzTraP2 interpolated the bands from 693 irreducible k-points. The sums over the Fermi surface are at 300 K, without spin–orbit coupling. The plasma frequency is Drude's, unscreened. All electrons are taken to have one mean free path λ, which isn't calculated. Correlations that make electrons heavier are left out."], "structure": {"cell": {"a": 4.265, "c": 10.567}, "sites": [["La", "2g", 0, 0.5, 0.2629], ["Sc", "1a", 0, 0, 0], ["Pt", "1b", 0.5, 0.5, 0], ["Pt", "2g", 0, 0.5, 0.6122], ["Si", "1c", 0.5, 0.5, 0.5], ["Si", "1d", 0, 0, 0.5], ["Si", "2g", 0, 0.5, 0.8483]], "relaxed_in": "r²SCAN", "starting_structure": "a calculated one from the Alexandria database"}, "values": {"plasma_frequency_eV": 3.59, "rms_fermi_velocity_1e5_m_per_s": 4.91, "resistivity_times_mean_free_path_1e-16_ohm_m2": 19.6, "lowest_plasma_frequency_eV": 1.88, "highest_plasma_frequency_eV": 4.2, "resistivity_times_mean_free_path_along_best_axis_1e-16_ohm_m2": 14.7, "resistivity_times_mean_free_path_along_worst_axis_1e-16_ohm_m2": 59.0}, "ground_state": {"method": "r²SCAN", "program": "dft", "energy_above_hull_meV_per_atom": 59, "magnetic_order": "none"}, "notes_on_the_results": {"notes": ["The plasma frequency is 4.20 eV in the ab plane and 1.88 along c, with a root mean square of 3.59. On their own k-mesh, these sums have 0.39 states per eV and atom at the Fermi level.", "The resistivity times λ is 14.7 × 10⁻¹⁶ Ω m² in the ab plane and 59.0 along c, with a harmonic mean of 19.6."]}, "run_times": {"this_property": ["r²SCAN single point with band energies (10 atoms, 256 k-points, bands at 50 k-points): 26 s on 4 vCPUs (AMD EPYC).", "r²SCAN single point with band energies, 6 runs (10 atoms, 256 k-points): from 10 s (bands at 115 k-points) to 26 s (bands at 693 k-points) on 16 vCPUs (AMD EPYC), summing to 1.9 min.", "BoltzTraP2, band interpolation and Boltzmann transport, 4 runs (10 atoms, 6 bands): from 3 s (50 irreducible k-points) to 7 s (693 irreducible k-points) on 4 vCPUs (AMD EPYC), summing to 18 s.", "Together these used 34 vCPU-minutes."]}}